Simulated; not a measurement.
{"formula": "Ni2Te3", "space_group": "R-3c", "property": "relaxed structure and formation energy", "method": {"name": "r²SCAN", "program": "dft", "known_error": "On compounds other than oxides and halides in our tests, it missed measured formation enthalpies by 0.06 eV per atom and volumes by 1.6% on average. Its competing phases and elements may have used any of our builds. Put on one zero, their energies agreed within 0.13 meV per atom in nine of ten, but about one magnetic run in fifty ended in another state."}, "notes": ["A learned potential took the relaxation's first steps, and DFT finished it. No distortion of lower symmetry was looked for, except any that an order of spins or orbitals brings, so the crystal may be unstable against one.", "The values with spin–orbit coupling rest on a further run, with no atom moved. All the others leave it out.", "The hull is built from a list of measured and predicted phases of these elements, in the same method. Most of those were relaxed by a learned potential and then loosely by DFT, which in a few left the potential's cell as it was.", "In our tests the cohesive energies of 22 transition metals missed by 0.4 eV per atom on average, and a compound carries its elements' errors in proportion.", "The states at the Fermi level are averaged over about 0.1 eV.", "The formation energy is relative to ferromagnetic fcc Ni and trigonal Te."], "structure": {"cell": {"a": 6.599, "c": 17.171}, "sites": [["Ni", "12c", 0, 0, 0.1522], ["Te", "18e", 0.3073, 0, 0.25]], "relaxed_in": "r²SCAN", "before_relaxation": {"source": "a calculated one from the Open Quantum Materials Database", "space_group": "R-3c", "cell": {"a": 6.627, "c": 17.168}, "sites": [["Ni", "12c", 0, 0, 0.1503], ["Te", "18e", 0.3046, 0, 0.25]]}}, "values": {"formation_energy_eV_per_atom": -0.165, "energy_above_hull_meV_per_atom": 56, "cohesive_energy_eV_per_atom": 3.39, "band_gap_eV": 0.0, "states_at_fermi_level_per_eV_per_atom": 0.56, "unenhanced_sommerfeld_coefficient_mJ_per_K2_per_mol_of_atoms": 1.32, "density_g_per_cm3": 7.7, "volume_Å3_per_atom": 21.58, "magnetic_order": "none", "formation_energy_with_spin_orbit_eV_per_atom": -0.161, "band_gap_with_spin_orbit_eV": 0.0, "states_at_fermi_level_with_spin_orbit_per_eV_per_atom": 0.57, "dimensions_of_bonding": 3, "is_polar": false, "nearest_neighbours_Å": {"Ni–Te": 2.58}, "neighbours": {"Ni": "6 Te (3 at 2.58 and 3 at 2.63 Å) [NiTe₆ octahedron, angles 84 to 101°]", "Te": "4 Ni (2 at 2.58 and 2 at 2.63 Å)"}, "shortest_distances_of_other_pairs_Å": {"Ni–Ni": 3.36}, "lowest_mixture_of_other_formulas": [{"formula": "Ni3Te4", "space_group": "Fd-3m", "share_of_atoms": 0.7, "formation_energy_eV_per_atom": -0.221, "structure_is_by_analogy": true}, {"formula": "NiTe2", "space_group": "P-3m1", "share_of_atoms": 0.3, "formation_energy_eV_per_atom": -0.225, "structure_is_from": "the Materials Project"}], "energy_above_that_mixture_meV_per_atom": 56}, "measured": ["Measured on NiTe1.5 (alloy): density 7.87 g/cm³ (powder, X-ray density)."], "notes_on_the_results": {"notes": ["Through its 6 Te, Ni shares a face with 1 Ni, edges with 3 Ni, and corners with 9 Ni (Ni–Te–Ni 121 to 132°).", "Another structure of this formula, one built by analogy with a form of Pt₂Te₃, in space group R-3m, lies 22 meV per atom below the crystal. That structure has a formation energy of −0.188 eV per atom and 22.0 Å³ per atom, and is listed with 10 atoms in its primitive cell. On its own mesh of k-points, that structure's gap is zero in r²SCAN.", "No lower state came from starting with parallel or opposed spins."]}, "run_times": {"relaxation_and_ground_state": ["The learned potential PET-OMat, first guess at the structure, which DFT may not use (10 atoms): 10 s on 4 vCPUs (AMD EPYC).", "r²SCAN single point, 10 runs (10 atoms): from 12 s (50 k-points, spin-polarised) to 49 s (162 k-points, spin-polarised, light settings) on 4 vCPUs (Intel Xeon), summing to 4.3 min.", "r²SCAN single point, 2 runs (20 atoms, 100 k-points, spin-polarised, light settings): 31 to 32 s each on 16 vCPUs (Intel Xeon).", "r²SCAN relaxation (10 atoms, 6×6×6 k-mesh, 7 steps): 16 s on 16 vCPUs (Intel Xeon).", "r²SCAN single point with band energies (10 atoms, 6×6×6 k-mesh, bands at 111 k-points): 20 s on 16 vCPUs (Intel Xeon).", "r²SCAN single point with density of states (10 atoms, 108 k-points, 864-point k-mesh for the density of states): 16 s on 16 vCPUs (Intel Xeon).", "r²SCAN+SOC single point with density of states (10 atoms, 108 k-points, 864-point k-mesh for the density of states): 20 s on 16 vCPUs (Intel Xeon).", "Together these used 54 vCPU-minutes."]}}